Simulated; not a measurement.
{"property": "migration barrier, by several methods", "host": "WSe2", "host_structure": "bulk 2H", "defect": "interstitial C", "charge": 0, "unpaired_electrons": 0, "definition": "The highest point of the lowest path that was found on which the guest can travel without end in at least one direction, counted from the defect's lowest form (a form is a relaxed local minimum), at a fixed charge and spin. As for diffusion in equilibrium, the path needn't pass through that form, though a guest that starts there has to get out of it first. The guest may take a host atom's site while that atom stays beside it (within 3.3 Å for the lowest form, unless the path has a lower one, and about 4.7 Å on the way, or 0.3 Å more in the larger cell). It leaves out the energy to form the defect, and any trapping at others. That path is r²SCAN's, for travel within the (0 0 1) plane. A rough first look in r²SCAN tried the charges +4, +2, 0 and −2, and set aside +4, for which it had no lowest form that held its carriers. This one was taken as the lowest of the rest over part of the gap. It needn't be the stable one at a given Fermi level.", "in_every_method": "The structures are r²SCAN's, in fixed supercells on the host's measured lattice (Schutte et al., 1987, doi:10.1016/0022-4596(87)90057-0), and the other methods' values are at those. A method shares the doubts of those that it builds on. There is no zero-point, thermal or spin–orbit term, and the two functionals have no added dispersion term. The values are for supercells with no spin polarisation, and a state with opposite moments on two parts of the defect can be lower.", "check_against_measurements": "Only the two functionals were set against measurements of anything like this defect. The search can miss a lower form or path, which no later method would mend, and a measured barrier can include trapping or be along a harder direction.", "methods": [{"method": "r²SCAN", "program": "dft", "how": "Plane-wave PAW DFT, on the host's measured lattice (Schutte et al., 1987, doi:10.1016/0022-4596(87)90057-0), with the supercell fixed and all atoms free, but for one far atom in each layer, whose two coordinates along the layer were fixed to keep the layers in register. Forms were relaxed from many starts and joined by climbing-image elastic bands, in r²SCAN at 420 eV, in 72 sites with one mean-value k-point. The search then went on from its low forms and hops in 192 sites with one mean-value k-point. In all it took 188 relaxations and 137 bands in r²SCAN. r²SCAN's barrier is from single points on the deciding structures, at 520 eV with 2×2×2 k-points. Those runs were made earlier, and aren't among the times below.", "known_error": "It missed 10 loosely measured barriers of interstitials, most in nitrides, by 0.43 eV on average (at worst 1.15 too low).", "barrier_eV": 1.81}, {"method": "HSE06", "program": "dft", "how": "r²SCAN's value, plus the change from r²SCAN to HSE06 in self-consistent single points, in 72 sites at 520 eV with one mean-value k-point.", "known_error": "With its own structures it did about as well as r²SCAN on those.", "barrier_eV": 1.83}, {"method": "RPA+ on r²SCAN's orbitals", "program": "dft", "how": "r²SCAN's value, plus the change from r²SCAN to exact exchange with random-phase correlation and a local short-range correction, evaluated once on r²SCAN's orbitals. That is for the whole cell of 72 sites at 500 eV, without the cores' correlation, at the one k-point (½, ½, 0).", "known_error": "It wasn't checked on this sort of defect, and was no nearer than r²SCAN to other guests' measured barriers. Another k-point moved its change by up to 0.24 eV in a test with a small gap, and by 0.03 or less in four others.", "barrier_eV": 1.75, "each_run_with_its_scf": ["65.7 minutes on 32 vCPUs, with 39 GiB", "74.1 minutes on 32 vCPUs, with 39 GiB"]}, {"method": "RPA+ on HSE06's orbitals", "program": "dft", "how": "HSE06's value, plus the change from HSE06 to exact exchange with random-phase correlation and a local short-range correction, evaluated once on HSE06's orbitals. That is for the whole cell of 72 sites at 500 eV, without the cores' correlation, at the one k-point (½, ½, 0).", "known_error": "It wasn't checked on this sort of defect, and was no nearer than r²SCAN to other guests' measured barriers. Other k-points moved its change by up to 0.05 eV in five hops in Si and Ge.", "doubts": ["Some of these results are doubtful; see the notes after them."], "barrier_eV": 1.75, "each_run_with_its_scf": ["93.4 minutes on 60 vCPUs, with 50 GiB", "90.1 minutes on 60 vCPUs, with 50 GiB"], "notes_on_the_results": {"doubts": ["The program warned of gap_may_close, as given below."]}}, {"method": "CCSD(T) embedded in RPA+", "program": "dft", "how": "The value in RPA+ on HSE06's orbitals, plus the change when coupled cluster with singles, doubles and perturbative triples replaces it for 70 electrons on and around 1 C, 2 Se and 3 W, in the same cell and at the same k-point. It keeps about 8 to 11 virtual natural orbitals for each occupied one, with an MP2 correction for more. The rest of the crystal stays in RPA+.", "known_error": "It wasn't checked on this sort of defect, and was no nearer than r²SCAN to other guests' measured barriers. A larger region or more virtual orbitals moved it by up to 0.03 eV in five simple closed-shell hops.", "doubts": ["Some of these results are doubtful; see the notes after them."], "barrier_eV": 1.78, "each_run_with_its_scf_and_rpa": ["176.3 minutes on 60 vCPUs, with 56 GiB", "203.4 minutes on 60 vCPUs, with 55 GiB"], "notes_on_the_results": {"doubts": ["The region's orbitals weren't clearly set apart from the rest in both structures, so the two regions may not be alike.", "The program warned of embedding_orbital_count_uncertain and gap_may_close, as given below."]}}], "warnings_in_those_runs": {"gap_may_close": "In an SCF for embedding: The band gap may be spurious or overestimated because this calculation uses exact exchange with too few k-points.", "correlation_precision": "With these settings, the correlated method runs partly below double precision.", "embedding_orbital_count_uncertain": "The ccsd_t region doesn't have a well-defined number of occupied orbitals, so its energy can jump between runs."}, "structures": {"about": "r²SCAN's places in the smaller cell, in Å, of the atoms near the change, at the minimum and then at the saddle, where like atoms are paired by nearness. The saddle needn't lie beside the minimum, so the arrows needn't show a single hop, and an atom's periodic image may be nearer to the guest than the place that is shown. A star marks CCSD(T)'s region.", "unit_cell_ang": [[3.282, 0.0, 0.0], [-1.641, 2.842, 0.0], [0.0, 0.0, 12.96]], "supercell_ang": [[0.0, 11.369, 0.0], [-9.846, 5.685, 0.0], [0.0, 0.0, 12.96]], "atoms": ["C* 0.00 0.00 0.00 → -0.17 0.61 0.26", "Se* 0.00 -0.79 -1.63 → 0.29 -0.47 -1.21", "W* -1.62 0.72 1.04 → -1.93 0.86 1.09", "W* 1.62 0.72 1.03 → 1.77 0.49 0.74", "W* 0.00 -2.01 0.84 → 0.00 -2.14 0.80", "Se* 0.00 -0.26 2.73 → -0.03 -0.25 2.53", "Se -1.61 2.56 -0.70 → -1.76 2.62 -0.78", "Se 0.01 -2.24 -4.06 → 0.01 -2.17 -3.97", "Se 1.61 2.56 -0.70 → 1.60 2.56 -0.80", "W 0.00 3.57 0.95 → -0.13 3.56 0.88", "Se -1.69 -3.12 -0.75 → -1.68 -3.09 -0.80", "Se 1.69 -3.12 -0.75 → 1.67 -3.15 -0.81", "Se 3.21 -0.22 -0.72 → 3.45 -0.32 -0.87", "Se -1.63 0.68 -3.97 → -1.63 0.68 -3.95", "Se 1.65 0.68 -3.97 → 1.66 0.69 -3.97", "Se -3.21 -0.22 -0.72 → -3.29 -0.23 -0.74"]}, "run_times": ["r²SCAN single point, in the DFT code, 2 runs (73 atoms): 14 to 15 s each on 16 vCPUs (AMD EPYC).", "HSE06 single point, in the DFT code, 2 runs (73 atoms): 103 to 105 s each on 16 vCPUs (AMD EPYC).", "RPA+ single point on r²SCAN's orbitals, in the DFT code, 2 runs (73 atoms): 3,943 to 4,447 s each on 32 vCPUs (AMD EPYC).", "RPA+ single point on HSE06's orbitals, in the DFT code, 2 runs (73 atoms): 5,409 to 5,606 s each on 60 vCPUs (Intel Xeon).", "CCSD(T) within RPA+ single point on HSE06's orbitals, in the DFT code, 3 runs (73 atoms): 10,582 to 12,203 s each on 60 vCPUs (Intel Xeon)."]}